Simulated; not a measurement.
{"step": "Al(N(CH3)2)3* + TaI5* → Al(N(CH3)2)3I* + TaI4*", "face": "Al₃Ta(110)", "about": "Part of a network of reactions for the thermal atomic layer deposition of Al3Ta on itself. The slab was cut from the crystal at rev-vdW-DF2's lattice (a = 3.846, c = 8.550 Å), and is 8.1 Å thick, with its lowest 57% of atoms held and Al outermost. In rev-vdW-DF2 it had the lowest surface energy of 23 endings of 9 low-index faces that aren't polar, each in its smallest cell, at chemical potentials midway between those of the film's equilibria with its two neighbouring solids. In rev-vdW-DF2's tests of this slab with Cl, CO and an adatom, a finer k-mesh than the energies' moved an energy of adsorption by up to 0.01 eV (0.7%), a wider cell (where the site was the same) by 0.01 eV (0.6%), and more held layers by 0.04 eV (2.3%), where the percentages are of those energies' mean size.", "method": "Plane-wave PAW DFT in our DFT code. rev-vdW-DF2 made the structures and vibrations, from starts that learned potentials proposed, and r²SCAN+rVV10, optB88-vdW and RPBE are single points on those structures. optB88-vdW is close kin to rev-vdW-DF2, so their agreement shows little, and RPBE has no dispersion, so it binds large fragments too weakly. A star marks what is adsorbed. Each fragment is alone in its cell on a clean face, where a film that grows is crowded and rough. Energies are electronic, with no zero-point energy unless they say so. The slab is Al88Ta24, with its lowest 64 atoms held, in a cell of 1.86 nm² by 27.5 Å, with a dipole correction. Its k-mesh is 2×2 shifted for structures and 3×3 shifted for energies, which are extrapolated from a Gaussian smearing of 0.2 eV. Each energy had a search for lower electronic states. rev-vdW-DF2's also tested for a magnet, and the other methods have spin only where it found one. Wavenumbers are with the slab held still, so by the reduced mass the stretch of a bond to one of its atoms is too low, by up to about half where that atom is much the lighter. Reactants and products are each at their lowest found, and apart, from runs that aren't among those timed here. For a metal complex that any cycle doses, a whole silane, H2, O2, O3 and N2O, that is only among the forms in which it lands from the gas. Atoms count as bonded within 1.22 times the sum of their covalent radii plus 0.1 Å, and hollows of different stacking aren't told apart.", "search": "The learned potential PET-MAD began 18 scans and 40 guesses with the bonds half made, and refined the lowest, which it also tried at 24 other places. Another learned potential climbed from 32 copies of the lowest tops. DFT tried 3 of the lowest paths, and a lower one may exist. Moves between sites and conformers are taken to be faster than the step. One calculator jumped between all these structures, which is the likely cause of any warning on its trajectory's energy.", "known_errors": ["Against 15 barriers of small molecules on Ru, Rh, Ir and NiAl, derived from measurements (three are those of functionals that match molecular beams, one of them RPBE), the mean absolute error was 0.41 eV (46% of the mean size) in rev-vdW-DF2, 0.50 (55%) in r²SCAN+rVV10, 0.35 (39%) in optB88-vdW and 0.16 (18%) in RPBE. On average rev-vdW-DF2 put the 7 from the gas 0.56 eV (77%) too low, the 5 splittings on the surface 0.29 eV (31%) too low and the 3 recombinations 0.28 eV (22%) too high. In rev-vdW-DF2, 29 differences between them of over 0.2 eV (0.87 on average) were 58% off, and 86% had the right sign. So rev-vdW-DF2 missed our pass mark (0.2 eV and 25%, with differences under 50% off and 85% right in sign). RPBE met it. Trends between faces are barely tested. No measured case had a halogen, a precursor or a large ligand, or was on Mo or a silicide.", "In all 26 whole reactions that were checked against tabulated enthalpies (of metal halides, carbonyls and RuO₄), all four methods put the way from the gaseous precursor to the film too far uphill, by a mean 1.6 to 1.9 eV a molecule (47% to 57% of the mean size). Their spread doesn't show this error, and how it's shared among the steps is unknown.", "A random 162 steps were searched again on PET-MAD alone, about three times as hard and from another seed. In rev-vdW-DF2 its top was over 0.1 eV lower (about 14% of a typical barrier) in 24, and that much higher in 11. Only 10 of the lower ones were converged saddles that lead to the products, and those were at most 0.5 eV lower.", "As a test of the program alone, VASP made r²SCAN+rVV10 single points on the same structures for 1099 steps of smaller fragments without spin. Its barriers differed from our DFT code's by a mean 0.004 eV (0.6% of their mean size), and by at most 0.03."], "outcome": "The top is a saddle that was converged on DFT's forces, with a negative curvature along its mode. DFT relaxations from its two sides gave the structures before and after it. Those could stop at 0.05 eV/Å, so either may be a shelf and no true minimum.", "top_above_the_reactants_eV": {"rev-vdW-DF2": 1.01, "r²SCAN+rVV10": 1.22, "optB88-vdW": 0.94, "RPBE": 1.26, "range": "0.32 eV, 29% of their mean size (0.28 eV without RPBE)"}, "reaction_energy_eV": {"rev-vdW-DF2": -0.77, "r²SCAN+rVV10": -0.6, "optB88-vdW": -0.78, "RPBE": -0.51, "range": "0.27 eV, 41% of their mean size (0.18 eV without RPBE)", "signs": "agree"}, "rates": {"about": "By transition-state theory, at kT/h over the highest in free energy of the top and the two sides, with no tunnelling, diffusion or count of equivalent paths. Where two fragments meet, a constant is per site, and is to be multiplied by both coverages. The adsorbate's atoms vibrate harmonically on a rigid slab, with imaginary modes and those under 50 cm⁻¹ raised to that, which understates the entropy of what is loosely bound.", "°C": [200, 300, 400], "forward": {"rev-vdW-DF2_zero_point_change_to_the_top_eV": 0.02, "rev-vdW-DF2_prefactor_over_the_top_at_300_°C_per_s": "8.0e+12", "log10_rate_constant_per_s": {"rev-vdW-DF2": [1.9, 3.8, 5.2], "r²SCAN+rVV10": [-0.4, 2.0, 3.6], "optB88-vdW": [2.7, 4.5, 5.7], "RPBE": [-0.7, 1.7, 3.4], "range": [3.4, 2.8, 2.3], "range_without_RPBE": [3.1, 2.5, 2.1]}}, "backward": {"rev-vdW-DF2_zero_point_change_to_the_top_eV": -0.03, "rev-vdW-DF2_prefactor_over_the_top_at_300_°C_per_s": "2.4e+13", "log10_rate_constant_per_s": {"rev-vdW-DF2": [-5.3, -2.0, 0.3], "r²SCAN+rVV10": [-5.8, -2.4, 0.0], "optB88-vdW": [-4.8, -1.5, 0.7], "RPBE": [-5.2, -1.9, 0.4], "range": [1.0, 0.9, 0.7], "range_without_RPBE": [1.0, 0.9, 0.7]}}}, "in_rev-vdW-DF2": {"apart": {"Al(N(CH3)2)3*": "Al to 3 Al and 1 Ta; N to 1 Al (×2)", "TaI5*": "Ta to 3 Al and 1 Ta; I to 2 Al (×2); I to 1 Al (×2)", "Al(N(CH3)2)3I*": "Al to 1 Al; N to 1 Al (×3)", "TaI4*": "Ta to 4 Al and 1 Ta; I to 2 Al (×2); I to 1 Al (×2)"}, "along_the_path": {"before": {"eV_against_the_top_on_the_structures_mesh": -0.23, "parting_Ta29–I31_Å": 2.79, "forming_Al1–I31_Å": 3.65, "bonded": "Al to 2 Al and 1 Ta; N to 1 Al (×2); Ta to 3 Al and 1 Ta; I to 1 Al (×3); I to 2 Al"}, "top": {"eV_against_the_top_on_the_structures_mesh": 0.0, "parting_Ta29–I31_Å": 3.04, "forming_Al1–I31_Å": 3.16, "bonded": "Al to 2 Al; N to 1 Al (×2); Ta to 4 Al and 1 Ta; I to 1 Al (×3); I to 2 Al"}, "after": {"eV_against_the_top_on_the_structures_mesh": -1.25, "parting_Ta29–I31_Å": 5.13, "forming_Al1–I31_Å": 2.72, "bonded": "N to 1 Al (×2); Ta to 4 Al and 1 Ta; I to 1 Al (×2); I to 2 Al (×2)"}}, "at_the_top": {"bonds_to_the_slab_Å": {"Al1–Al(s)": [3.12, 3.15], "N6–Al(s)": [2.05], "N15–Al(s)": [2.1], "Ta29–Al(s)": [2.77, 3.09, 3.14, 3.41], "Ta29–Ta(s)": [2.92], "I31–Al(s)": [2.71], "I32–Al(s)": [2.66], "I33–Al(s)": [2.79, 3.11], "I34–Al(s)": [2.75]}, "own_bonds_Å": {"Al1–N6": 1.92, "C2–N6": 1.49, "N6–C7": 1.49, "Al1–N15": 1.91, "C11–N15": 1.49, "N15–C16": 1.49, "Al1–N24": 1.81, "C20–N24": 1.46, "N24–C25": 1.46, "Ta29–I30": 3.13, "Al1–I31": 3.16, "Ta29–I31": 3.04, "Ta29–I32": 2.93, "Ta29–I33": 2.94, "Ta29–I34": 2.96}, "bader_charge_e": -2.49, "bader_charges_e": {"Al1": 2.25, "C2": 0.27, "N6": -1.51, "C7": 0.27, "C11": 0.27, "N15": -1.51, "C16": 0.28, "C20": 0.33, "N24": -1.39, "C25": 0.34, "Ta29": 0.75, "I30": -0.52, "I31": -0.63, "I32": -0.59, "I33": -0.57, "I34": -0.6}, "work_function_eV": {"clean": 4.01, "with_it": 4.22}, "d_band_centre_of_the_bonded_atoms_when_clean_eV": 0.47, "largest_move_of_a_slab_atom_Å": 0.19, "wavenumbers_cm-1": "35i 17 24 35 43 51 54 59 62 66 69 71 73 82 91 100 104 108 110 113 115 122 123 135 140 147 161 190 195 201 209 216 224 228 248 256 278 279 321 342 356 378 403 440 463 531 592 630 868 872 965 995 999 1045 1060 1063 1073 1077 1079 1117 1127 1131 1134 1193 1194 1248 1376 1380 1394 1399 1402 1406 1412 1419 1422 1424 1430 1437 1440 1447 1451 1452 1457 1471 2850 2851 2861 2872 2904 2907 2912 2912 2943 2965 2967 2969 2994 3015 3019 3020 3022 3038", "structure_Å": "Al1 0.00 0.00 2.79; C2 0.13 -2.84 2.85; H3 -0.90 -2.98 2.49; H4 0.69 -3.75 2.57; H5 0.13 -2.73 3.94; N6 0.76 -1.66 2.20; C7 2.20 -1.69 2.59; H8 2.74 -0.83 2.16; H9 2.30 -1.69 3.68; H10 2.68 -2.61 2.22; C11 -2.35 1.54 2.67; H12 -2.35 1.67 3.76; H13 -1.77 2.35 2.21; H14 -3.41 1.64 2.34; N15 -1.83 0.21 2.27; C16 -2.76 -0.83 2.79; H17 -3.78 -0.62 2.41; H18 -2.49 -1.83 2.42; H19 -2.79 -0.84 3.89; C20 1.70 0.50 5.09; H21 1.92 -0.17 5.94; H22 2.49 0.37 4.34; H23 1.79 1.54 5.47; N24 0.37 0.25 4.54; C25 -0.63 0.63 5.53; H26 -0.42 0.13 6.49; H27 -0.63 1.72 5.73; H28 -1.64 0.33 5.22; Ta29 1.69 5.77 1.74; I30 1.77 5.68 4.86; I31 1.19 2.93 2.71; I32 1.97 8.53 2.69; I33 4.41 5.00 2.53; I34 -1.11 6.16 2.60; Al(s) 0.50 -1.66 0.16; Al(s) -1.70 0.05 0.18; Ta(s) 1.22 5.86 -1.14; Al(s) 0.93 3.31 0.04; Al(s) 1.43 8.42 0.09; Al(s) -1.22 5.06 0.09; Al(s) 3.67 6.78 0.09; Al(s) 5.76 5.00 0.08"}}, "notes": ["Whatever has over nine atoms other than H is in a wider cell than the rest. Each energy is taken against its own cell's clean slab."], "run_times": ["a search for a fragment's poses with the learned potential PET-MAD (140 atoms): 1,957 s on 16 vCPUs (AMD EPYC).", "a search for a step's saddles with the learned potential PET-MAD (146 atoms): 4,163 s on 16 vCPUs (Intel Xeon).", "rev-vdW-DF2 search for a saddle and its ends in our DFT code, with the learned potential PET-MAD choosing the steps, 2 runs (146 atoms): 1,374 to 12,294 s each on 16 vCPUs (AMD EPYC, Intel Xeon).", "rev-vdW-DF2 relaxation of a slab in our DFT code (112 atoms): 74 s on 16 vCPUs (AMD EPYC).", "rev-vdW-DF2 single point on a slab in our DFT code, with a search for lower electronic states, 2 runs (112 atoms): 42 to 577 s each on 16 vCPUs (AMD EPYC).", "r²SCAN+rVV10 single point on a slab in our DFT code, with a search for lower electronic states, 2 runs (112 to 146 atoms): 257 to 288 s each on 16 vCPUs (AMD EPYC).", "optB88-vdW single point on a slab in our DFT code, with a search for lower electronic states, 2 runs (112 to 146 atoms): 103 to 240 s each on 16 vCPUs (AMD EPYC, Intel Xeon).", "RPBE single point on a slab in our DFT code, with a search for lower electronic states, 2 runs (112 to 146 atoms): 86 to 89 s each on 16 vCPUs (AMD EPYC, Intel Xeon).", "searches for saddles and their ends with a learned potential, and not DFT (146 atoms): 47 s on one shared H100.", "rev-vdW-DF2 single point on a slab in our DFT code, with a search for lower electronic states (146 atoms): 260 s on 32 vCPUs (AMD EPYC).", "rev-vdW-DF2 force constants of an adsorbate by finite differences in our DFT code, 6 runs (146 atoms): 1,714 to 9,329 s each on 16 vCPUs (AMD EPYC, Intel Xeon)."]}